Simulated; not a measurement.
{"property": "core-level binding energies and their shifts (XPS)", "surface": "bare Si(111), with adatoms and rest atoms (2×2)", "species": "HfCl4 (hafnium tetrachloride), after a reaction on the surface. It is split into Cl3Hf (bonded to the surface's Si) and Cl (bonded to the surface's Si). Within the adsorbate 1 Hf–Cl bond opened.", "structure_from": "r²SCAN+rVV10 in our DFT code relaxed it, after a search with a learned potential. That search was for the whole adsorbate and met this product on the way, so other products may lie lower, and the barrier to it wasn't calculated. In that functional it lies at -1.53 eV from the clean slab and the free adsorbate.", "series": ["Core levels of the products of the adsorption of the compounds MCl4 on bare Si(111), with adatoms and rest atoms (2×2), changing the central atom M", "Core levels of the products of the adsorption of HfCl4 on Si(111), changing how the surface is ended"], "slab": "The slab was cut from the bulk crystal, with 3 bilayers, adatoms on T4 sites and an H-capped back. The lowest bilayer and its H are held. Here its cell has 75 Si, 12 H, Hf and 4 Cl in all, on 1.54 nm², which makes 0.65 of the added species per nm². The (2×2) pattern is a model of the real face's larger 7×7 reconstruction.", "definition": "A binding energy is the energy that takes one electron out of that atom's core shell, with the other electrons relaxed and the nuclei held, as in the main line of an X-ray photoelectron spectrum (XPS). It counts from the clean face's vacuum level, with the substrate's own lines held where they are on the clean face, as spectra are aligned in practice. A measured spectrum counts from the sample's Fermi level, and so lies several eV lower, so it's the distances between the lines here, the substrate's included, that compare with one. A shift is this line less the other, so that a positive one is a higher binding energy. Its initial-state part is the change in the depth of the shell's Kohn–Sham level without a hole, and its final-state part is the rest, which is negative where the hole is better screened. Satellites, multiplets and vibrations are left out.", "method": "Plane-wave PAW DFT in VASP 6.6.1, in r²SCAN, HSE06 and PBEsol, all on that one structure, with a cutoff of 450 eV, real-space projectors, Gaussian smearing of 0.05 eV, a shifted 2×2 mesh, and the Coulomb kernel cut off across the vacuum. The PAW files are Si_GW, H, Hf_sv_GW and Cl_GW. Each energy is the difference of two self-consistent total energies, with and without the hole (ΔSCF). The hole is spherical and has no spin, and the rest of the core is frozen. The runs have no spin. The electron leaves the slab. Our own classical correction turns the thin slab, with a hole in every cell, into a thick solid with one hole. It treats the hole as a charge in a layered dielectric (after Komsa and Pasquarello, Phys. Rev. Lett. 110, 095505, 2013), whose permittivity is the slab's own answer to a field in r²SCAN. With a hole the bands' fillings are held, with few or no empty bands, so VASP's warnings of too few bands and of their order are expected. The energy is minimised until a step gains under 3 meV, or for at most 16 steps (twice, if those still gain over 30), in PBEsol from the ground state's orbitals, and then in each other functional from the last one's. That aims at the state which grows out of the ground state, though where the hole pulls an empty level down, electrons can drift into it. HSE06 took one point of that mesh, plus r²SCAN's change from there to the whole mesh. Charges are Bader's, from critic2, and count the hole's own. They're only a rough guide to a shift, since a hole makes its atom's basin swell, and the border between two atoms of one element moves easily. So a species' gain of Bader electrons overstates what the hole draws from the slab, most of all where its atom is bonded to the surface. A bond here is a distance within about 0.4 Å of the sum of two covalent radii.", "scale": "The calculation gives only differences, so each functional is made to match one measured line of each element, which no shift depends on: Hf 4f7/2 at 14.2 eV from the Fermi level in hafnium (as given by the X-Ray Data Booklet), with HSE06 made to match r²SCAN on HfCl4 gas instead; Cl 2p3/2 at 207.39 eV in HCl gas (as given by Beach, 1985); Si 2p3/2 at 107.1 eV in SiH4 gas (our estimate from the 107.3 eV that Ozaki et al., 2016 give for Si 2p, which we take for the doublet's centre). ", "known_errors": "Our lab check was on bare and ended faces of Si, Ge, diamond and SiC, small organic molecules on Si and Ge, and bare III–V faces. r²SCAN missed 31 measured shifts between two lines of one element in one sample by 0.12 eV on average, or 25% of their mean size (HSE06 by 0.12 eV and PBEsol by 0.14 eV), and by 0.6 at most, and had the right sign in 24 of the 25 of 0.2 eV or more. It missed 6 distances between lines of unlike elements by 0.17 eV on average, or 0.06% (HSE06 by 0.16 eV and PBEsol by 0.24 eV), and by 0.3 at most. In a change of those from one species or surface to another it missed by 0.23 eV, or 25% of the changes' mean size. That met our own marks. It had no case like this one, with such a species on this sort of substrate, so these values' errors may be larger. A transition metal's own line in a compound is less sure: r²SCAN missed 6 measured shifts of Ti, Cr, Fe and Co between gases by 0.45 eV on average, or 18% (HSE06 by 0.30 eV). The scale of Hf is set in a metallic crystal, and carries over to other materials less well. On such scales r²SCAN's binding energies of gases were off from measurements by -0.1 to +0.1 eV for Sn, -1.2 to -0.3 eV for Ti, -1.1 to -0.3 eV for Cr, +0.3 to +0.4 eV for Fe and +0.2 to +0.9 eV for Co (at most 0.3%), and no other element was tested. A distance between such a line and another element's has that error too, and shifts between like compounds should be surer. On the molecules by which we chose the PAW files, r²SCAN's shifts differed on average from those of all-electron PySCF, whose whole core relaxes, by 0.04 eV for Hf (2%; 3 molecules; 0.25 eV in the final-state part alone), 0.09 eV for Cl (3%; 7 molecules; 0.03 eV in the final-state part alone) and 0.18 eV for Si (7%; 6 molecules; 0.11 eV in the final-state part alone). In tests on a few insulators and semiconductors, a line moved by 0.03 eV on average and 0.16 at most with the holes twice as far apart, at the same coverage (21 holes, in PBEsol); by 0.03 eV on average and 0.10 at most with a thicker slab (9 holes, in PBEsol); by 0.01 eV on average and 0.08 at most with a finer k-mesh (15 holes, in PBEsol); by 0.03 eV on average and 0.13 at most with a cutoff of 600 eV and exact projectors (9 holes, in r²SCAN). No shift of a surface species from a free molecule was checked against measurements, and such a one also has the error of the face's vacuum level. The lines are for this coverage, and include the field of the species in the other cells. In three PBEsol tests outside metals, a quarter of the coverage moved a line by 0.14 to 0.37 eV, or 14 to 27% of the species' change to the vacuum level. A line also depends on its structure: bonds 0.02 Å shorter moved one molecule's Hf 4f by 0.22 eV.", "substrate": {"about": "Its own lines are of a hole on one atom near the clean slab's middle, which is only 4 Å under its outermost atoms, moved by their initial-state shifts to the mean of that element's atoms there.", "binding_energy_eV": {"Si 2p3/2": {"r²SCAN": 104.08, "HSE06": 104.1, "PBEsol": 104.23}}, "electronic_permittivity_in_the_slab's_middle_in_r²SCAN": 14.2, "change_of_the_vacuum_level_from_the_clean_face's_in_r²SCAN_eV": 0.43}, "lines": [{"line": "Hf 4f7/2", "atom": "Hf1", "which_is": "Hf in Cl3Hf, bonded to 3 Cl, and to 2 Si of the surface", "atoms_like_it_with_itself": 1, "bond_lengths_ang": {"Cl": [2.3, 2.32, 2.37], "surface Si": [2.72, 2.83]}, "height_over_the_clean_face's_outermost_heavy_atom_ang": 1.7, "doubt": "Its energy was slow to settle, probably as electrons drifted into a level that the hole pulls down. So every functional's value may include some or all of that transfer, and a measured line may be split, or lie higher. ", "binding_energy_eV": {"r²SCAN": 20.94, "HSE06": 20.87, "PBEsol": 20.7}, "shifts": [{"from": "free HfCl4's Hf bonded to 4 Cl", "eV": {"r²SCAN": -3.32, "HSE06": -3.4, "PBEsol": -3.19}, "initial-state_part_in_r²SCAN_eV": -0.98, "final-state_part_in_r²SCAN_eV": -2.34}], "in_r²SCAN": {"bader_charge_without_and_with_the_hole_e": [2.09, 1.83], "species'_gain_of_bader_electrons_with_the_hole": 0.8, "correction_for_the_hole's_images_already_included_eV": 2.1}}, {"line": "Cl 2p3/2", "atom": "Cl2", "which_is": "Cl, bonded to Si of the surface", "atoms_like_it_with_itself": 1, "bond_lengths_ang": {"surface Si": [2.09]}, "height_over_the_clean_face's_outermost_heavy_atom_ang": 0.9, "binding_energy_eV": {"r²SCAN": 203.93, "HSE06": 203.85, "PBEsol": 203.88}, "shifts": [{"from": "free HfCl4's Cl bonded to Hf", "eV": {"r²SCAN": -2.2, "HSE06": -2.3, "PBEsol": -2.26}, "initial-state_part_in_r²SCAN_eV": -0.27, "final-state_part_in_r²SCAN_eV": -1.93}], "in_r²SCAN": {"bader_charge_without_and_with_the_hole_e": [-0.76, -0.04], "species'_gain_of_bader_electrons_with_the_hole": 0.23, "correction_for_the_hole's_images_already_included_eV": 1.99}}, {"line": "Cl 2p3/2", "atom": "Cl3", "which_is": "Cl in Cl3Hf, bonded to Hf", "atoms_like_it_with_itself": 3, "bond_lengths_ang": {"Hf": [2.37]}, "height_over_the_clean_face's_outermost_heavy_atom_ang": 1.5, "binding_energy_eV": {"r²SCAN": 203.37, "HSE06": 203.32, "PBEsol": 203.42}, "shifts": [{"from": "free HfCl4's Cl bonded to Hf", "eV": {"r²SCAN": -2.76, "HSE06": -2.83, "PBEsol": -2.72}, "initial-state_part_in_r²SCAN_eV": -0.81, "final-state_part_in_r²SCAN_eV": -1.95}], "in_r²SCAN": {"bader_charge_without_and_with_the_hole_e": [-0.65, 0.03], "species'_gain_of_bader_electrons_with_the_hole": 0.31, "range_of_the_like_atoms'_initial-state_shifts_from_this_one_eV": [0.0, 0.17], "correction_for_the_hole's_images_already_included_eV": 2.16}}, {"line": "Si 2p3/2", "atom": "Si4", "which_is": "surface Si bonded to 3 Si, and to Hf of the species", "atoms_like_it_with_itself": 1, "bond_lengths_ang": {"Si": [2.4, 2.41, 2.41], "species Hf": [2.83]}, "height_over_the_clean_face's_outermost_heavy_atom_ang": -1.1, "binding_energy_eV": {"r²SCAN": 103.86, "HSE06": 103.9, "PBEsol": 104.05}, "shifts": [{"from": "the substrate's own line", "eV": {"r²SCAN": -0.22, "HSE06": -0.2, "PBEsol": -0.18}, "initial-state_part_in_r²SCAN_eV": -0.15, "final-state_part_in_r²SCAN_eV": -0.07}], "in_r²SCAN": {"bader_charge_without_and_with_the_hole_e": [-0.19, -1.26], "correction_for_the_hole's_images_already_included_eV": 1.88}}, {"line": "Si 2p3/2", "atom": "Si5", "which_is": "surface Si bonded to 3 Si, and to Hf of the species", "atoms_like_it_with_itself": 1, "bond_lengths_ang": {"Si": [2.45, 2.45, 2.58], "species Hf": [2.72]}, "height_over_the_clean_face's_outermost_heavy_atom_ang": 0.3, "binding_energy_eV": {"r²SCAN": 104.43, "HSE06": 104.56, "PBEsol": 104.56}, "shifts": [{"from": "the substrate's own line", "eV": {"r²SCAN": 0.35, "HSE06": 0.46, "PBEsol": 0.34}, "initial-state_part_in_r²SCAN_eV": 0.44, "final-state_part_in_r²SCAN_eV": -0.09}], "in_r²SCAN": {"bader_charge_without_and_with_the_hole_e": [-0.06, -0.75], "correction_for_the_hole's_images_already_included_eV": 1.87}}, {"line": "Si 2p3/2", "atom": "Si6", "which_is": "surface Si bonded to 3 Si, and to Cl of the species", "atoms_like_it_with_itself": 1, "bond_lengths_ang": {"Si": [2.34, 2.34, 2.34], "species Cl": [2.09]}, "height_over_the_clean_face's_outermost_heavy_atom_ang": -1.2, "binding_energy_eV": {"r²SCAN": 105.0, "HSE06": 105.05, "PBEsol": 105.05}, "shifts": [{"from": "the substrate's own line", "eV": {"r²SCAN": 0.93, "HSE06": 0.95, "PBEsol": 0.82}, "initial-state_part_in_r²SCAN_eV": 0.66, "final-state_part_in_r²SCAN_eV": 0.27}], "in_r²SCAN": {"bader_charge_without_and_with_the_hole_e": [0.56, -0.64], "correction_for_the_hole's_images_already_included_eV": 1.86}}], "agreement_of_the_functionals": {"shifts_whose_sign_they_agree_on": 6, "shifts_whose_sign_they_disagree_on": 0, "their_mean_span": "0.12 eV, or 7% of the shifts' mean size"}, "clean_face's_top_atoms'_binding_energies_in_r²SCAN_eV": ["Si bonded to 4 Si, 0.0 Å deep: 104.58", "Si bonded to 3 Si, 0.7 Å deep: 103.16", "Si bonded to 4 Si, 1.3 Å deep: 104.15", "Si bonded to 4 Si, 1.8 Å deep: 104.14"], "structure": {"about": "In Å, with z along the outward normal. The atoms with lines are numbered, and the rest of the species and the slab's nearest atoms follow.", "cell_ang": [[13.315, 0.0, 0.0], [-6.657, 11.531, 0.0], [0.0, 0.0, 24.0]], "atoms": ["Hf1 0.00 0.00 0.00", "Cl2 -0.32 3.89 -0.82", "Cl3 -2.34 0.31 -0.23", "Si4 -0.17 0.05 -2.83", "Si5 2.30 0.07 -1.45", "Si6 -0.25 3.91 -2.90", "Cl 0.72 1.56 1.56", "Cl 0.30 -2.08 0.94", "Si -1.36 1.98 -3.62", "Si -1.35 5.84 -3.61", "Si 1.99 3.90 -3.56", "Si -1.29 -1.95 -3.56", "Si 1.93 0.07 -4.01", "Si 3.09 1.84 -2.94", "Si 3.07 -1.72 -2.94", "Si -3.66 2.10 -3.00"]}, "run_times": ["the ground state of a slab in VASP, in PBEsol and then r²SCAN, with its answer to a field (92 atoms): 1,385 s on 16 vCPUs (Intel Xeon).", "the ground state of a slab in VASP, in PBEsol and then r²SCAN and then HSE06 (92 atoms): 1,538 s on 16 vCPUs (AMD EPYC).", "a core hole of a slab in VASP, in PBEsol and then r²SCAN, 6 runs (92 atoms): 490 to 654 s each on 16 vCPUs (AMD EPYC, Intel Xeon).", "a core hole of a slab in VASP, in PBEsol and then r²SCAN and then HSE06, 6 runs (92 atoms): 711 to 1,025 s each on 16 vCPUs (AMD EPYC, Intel Xeon)."]}